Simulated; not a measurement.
{"formula": "CaSeO3", "space_group": "P2_1/c", "property": "refractive index and optical absorption", "method": {"name": "r²SCAN+rVV10 by independent particles, moved to HSE06's gap, without excitons, local fields, phonons or spin–orbit coupling", "program": "dft", "known_error": "In our tests on 54 crystals with direct gaps over 1.2 eV, it missed the refractive index measured below the gap by 3% on average, while Abbe numbers were about a quarter too high, and absorption near the edge was often only half the measured."}, "notes": ["Local fields would lower the index and the absorption most for light polarised perpendicular to its layers. In our tests on four layered semiconductors, that index less the one within the layers was 0.2 to 0.6 too high, so a large birefringence may be half the real one, and a small one many times too small or of the wrong sign.", "Coordinates of k are in the reciprocal axes of the conventional cell.", "The remaining notes are on the crystal's structure and ground state.", "A crystal with this formula and space group has been made, but this one began from another, predicted structure, and needn't have the same arrangement of atoms.", "The gap in r²SCAN+rVV10 is typically 20 to 30% too narrow, by our tests."], "values": {"refractive_index_at_long_wavelengths": 1.74, "electronic_permittivity": 3.03, "refractive_index_at_589_nm": 1.76, "refractive_index_at_589_nm_by_polarisation": {"nearly perpendicular to the bc plane": 1.69, "along b": 1.77, "at 9° from c": 1.82}, "birefringence_at_long_wavelengths": 0.121, "birefringence_at_589_nm": 0.128, "abbe_number": 43, "onset_of_direct_absorption_at_1_per_μm_eV": 6.0, "onset_above_band_gap_eV": 0.34, "onset_of_direct_absorption_at_10_per_μm_eV": 6.3, "direct_absorption_at_589_nm_per_μm": 0, "efficiency_of_an_ideal_solar_cell_0.5_μm_thick_by_direct_absorption_percent": 0.0}, "structure": {"cell": {"a": 6.287, "b": 6.371, "c": 8.251, "beta": 101.25}, "sites": [["Ca", "4e", 0.0617, 0.1574, 0.2021], ["Se", "4e", 0.3189, 0.6593, 0.0987], ["O", "4e", 0.0952, 0.6761, 0.5817], ["O", "4e", 0.2399, 0.0254, 0.7241], ["O", "4e", 0.2611, 0.5565, 0.9071]], "relaxed_in": "r²SCAN+rVV10", "starting_structure": "a calculated one from the Alexandria database"}, "ground_state": {"method": "r²SCAN+rVV10", "program": "dft", "energy_above_hull_meV_per_atom": 57, "magnetic_order": "none"}, "notes_on_the_results": {"notes": ["Every transition is moved up by 1.13 eV, which makes the least direct gap 5.95 eV, as in HSE06. The band gap in HSE06 is 5.66 eV, and without phonons nothing is absorbed between the two.", "The transition across r²SCAN+rVV10's least direct gap, at a point near k = (0.38, 0, −0.01), is weak: its Kane energy 2|p|²/m is 0.07 eV, as a mean over polarisations. The first transition at that point whose mean Kane energy is 1 eV or more lies 1.37 eV higher.", "Some polarisation reaches 1 per μm at 5.96 eV, and at 6.16 eV all of them do, a spread of 0.20 eV. The first polarisation lies along b and the last at 3° from c, 90° apart.", "Up to 13 eV, the mean ε₂, smoothed by 0.1 eV, has peaks of 4.3 at 7.5 eV, 3.2 at 9.3 eV and 3.5 at 11.7 eV.", "The onsets share the error of HSE06's gap. In our tests on crystals other than halides to which it gave 4 to 6 eV, HSE06 missed 14 measured band gaps by 0.4 eV on average, nearly always too narrow, and 28 edges of absorption by as much, either way.", "The remaining notes are on the crystal's structure and ground state.", "The crystal lies 57 meV per atom above another structure of this formula, one from the Materials Project in space group P2_1/c too but with its atoms arranged differently."]}, "run_times": {"this_property": ["HSE06 single point with band energies (20 atoms, 18 k-points, bands at 7 k-points): 16 s on 16 vCPUs (AMD EPYC).", "r²SCAN+rVV10 single point with independent-particle optics (20 atoms, 60 k-points, 175 bands, k·p interpolation between the k-points): 34 s on 16 vCPUs (AMD EPYC).", "r²SCAN+rVV10 single point with independent-particle optics (20 atoms, 60 k-points, 1 k-point for the optics, 61 empty bands): 19 s on 16 vCPUs (AMD EPYC).", "Together these used 18 vCPU-minutes."]}}